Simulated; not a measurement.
{"formula": "ScFeAl4", "space_group": "Pmma", "property": "orbital make-up of the electronic states", "method": {"name": "r²SCAN, with Löwdin's projections of the states", "program": "our DFT code", "known_error": "In our tests on 61 crystals, our DFT code and VASP agreed within 0.05 eV on a centre and 1 point on a share nine times in ten, but another choice of orbitals often changes a share by 10 to 60% of itself, and typically moves a centre by 0.1 eV, or by 0.3 for an early metal's d and 0.7 for a metal's p."}, "notes": ["Our DFT code projects the states on free atoms' orbitals, made orthogonal by Löwdin's method, and our own script averages over energy, so counts and shares are approximate.", "A shell's centre is the mean energy of the middle 80% of its filled states, over all its element's atoms, and its marks are the means around their 10% and 90% points. Its count includes its share of the bonds, so a formally empty shell has one too.", "Energies are from the Fermi level, and states are counted down to −12 eV, or −17 for Sc 3d and Al 3p. A shell may have gaps between its marks, so its centre is a mean and needn't be a level. Weight in a distant band can pull a mark far out, and the centre too.", "Densities of states are of both spins, and are converged to about 5%, except beside narrow peaks and in dips. Those at the Fermi level are averaged over about 0.1 eV, so beside a steep edge they take in its tail.", "The rest of the states lies in shells that aren't named, such as most elements' outer s, or in no orbital, as between the atoms. Most metals' empty p shells aren't projected on, so their neighbours' counts and shares take in part of that weight.", "The d shell of Sc is wide enough to take in part of the neighbours' states, so its weight in the filled states and at the Fermi level can be too high.", "The remaining notes are on the crystal's structure and ground state.", "r²SCAN puts the magnetic metals Cr, Fe and Co too low in energy beside many of their compounds, so one that has been made can seem unstable, most of all where that element is among its competing phases.", "r²SCAN can give a metal moments that are too large, or that the real one lacks, and can choose the wrong order."], "structure": {"cell": {"a": 7.595, "b": 3.907, "c": 6.513}, "sites": [["Sc", "2e", 0.25, 0, 0.384], ["Fe", "2e", 0.25, 0, 0.7998], ["Al", "2a", 0, 0, 0], ["Al", "2f", 0.25, 0.5, 0.0481], ["Al", "4j", 0.0668, 0.5, 0.6889]], "relaxed_in": "r²SCAN", "starting_structure": "a calculated one from the Alexandria database"}, "values": {"filled_shells": {"Sc 3d": {"electrons_per_atom": 1.9, "centre_eV": -1.88, "lower_mark_eV": -4.9, "upper_mark_eV": -0.4}, "Fe 3d": {"electrons_per_atom": 7.2, "centre_eV": -1.78, "lower_mark_eV": -3.5, "upper_mark_eV": -0.5}, "Al 3p": {"electrons_per_atom": 2.3, "centre_eV": -3.6, "lower_mark_eV": -7.7, "upper_mark_eV": -0.9}}, "states_at_the_fermi_level_per_eV_per_atom": 0.37, "mean_states_per_eV_per_atom_in_ranges_from_the_fermi_level": {"−1.5 to 0 eV": 0.69, "−0.3 to 0 eV": 0.52, "0 to 0.3 eV": 0.33, "0 to 1.5 eV": 0.52}, "shares_at_the_fermi_level_percent": {"Fe 3d": 43, "Al 3p": 31, "Sc 3d": 18, "the rest": 8}, "states_at_the_fermi_level_per_eV_per_atom_of_its_element": {"Sc 3d": 0.39, "Fe 3d": 0.94, "Al 3p": 0.17}}, "ground_state": {"method": "r²SCAN", "program": "our DFT code", "energy_above_hull_meV_per_atom": 91, "magnetic_order": "antiferromagnetic"}, "notes_on_the_results": {"notes": ["Within 1.5 eV of the Fermi level the density of states, per eV and atom and averaged over about 0.1 eV, is highest (0.96) at −1.35 eV. Within 1.5 eV of the Fermi level it is lowest (0.17) at +0.45 eV."]}, "run_times": {"this_property": ["Our DFT code, r²SCAN single point with density of states (24 atoms, 150 k-points, 810-point k-mesh for the density of states, spin-polarised): 59 s on 16 vCPUs (AMD EPYC)."]}}